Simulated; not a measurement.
{"formula": "Zr11Co4Zn9", "space_group": "Cmmm", "property": "plasma frequency and Fermi velocity", "method": {"name": "r²SCAN", "program": "The DFT code and BoltzTraP2 26.3.1", "known_error": "In our tests on 28 metals, its plasma frequencies missed the measured ones by 13% in the median and were mostly too high, most of all in the magnets Fe and FeSn, at 1.7 and 2.6 times the measured."}, "notes": ["BoltzTraP2 interpolated the bands from 4238 irreducible k-points. The sums over the Fermi surface are at 300 K, without spin–orbit coupling. The plasma frequency is Drude's, unscreened. All electrons are taken to have one mean free path λ, which isn't calculated. Correlations that make electrons heavier are left out.", "These are the figures of the magnetic order that is given, and can change much with that order.", "The remaining notes are on the crystal's structure and ground state.", "r²SCAN puts the magnetic metals Cr, Fe and Co too low in energy beside many of their compounds, so one that has been made can seem unstable, most of all where that element is among its competing phases.", "r²SCAN can give a metal moments that are too large, or that the real one lacks, and can choose the wrong order."], "structure": {"cell": {"a": 13.062, "b": 19.716, "c": 3.235}, "sites": [["Zr", "2a", 0, 0, 0], ["Zr", "4g", 0.3058, 0, 0], ["Zr", "4i", 0, 0.1623, 0], ["Zr", "4i", 0, 0.3707, 0], ["Zr", "8p", 0.241, 0.1694, 0], ["Co", "8q", 0.153, 0.3982, 0.5], ["Zn", "2c", 0.5, 0, 0.5], ["Zn", "8q", 0.1031, 0.2646, 0.5], ["Zn", "8q", 0.146, 0.0689, 0.5]], "relaxed_in": "r²SCAN", "starting_structure": "a calculated one from the Alexandria database"}, "values": {"plasma_frequency_eV": 2.05, "rms_fermi_velocity_1e5_m_per_s": 2.3, "resistivity_times_mean_free_path_1e-16_ohm_m2": 30.4, "lowest_plasma_frequency_eV": 1.3, "highest_plasma_frequency_eV": 2.89, "resistivity_times_mean_free_path_along_best_axis_1e-16_ohm_m2": 17.3, "resistivity_times_mean_free_path_along_worst_axis_1e-16_ohm_m2": 59.6, "spin_polarisation_of_current_percent": -2}, "ground_state": {"method": "r²SCAN", "program": "dft", "energy_above_hull_meV_per_atom": 8, "magnetic_order": "ferromagnetic"}, "notes_on_the_results": {"notes": ["The plasma frequency is 2.89 eV along c, 1.61 along a and 1.30 along b, with a root mean square of 2.05.", "The resistivity times λ is 17.3 × 10⁻¹⁶ Ω m² along c, 41.4 along a and 59.6 along b, with a harmonic mean of 30.4.", "The mean plasma frequency is 1.44 eV for the majority spin and 1.46 eV for the minority spin, which add in squares. In these sums the two spins have 0.28 and 0.25 states per eV and atom, with root-mean-square velocities of 2.21 and 2.41 × 10⁵ m/s. With one relaxation time, the current's spin polarisation is 2%, in favour of the minority spin."]}, "run_times": {"this_property": ["r²SCAN single point with band energies, 25 runs (24 atoms, 288 k-points, spin-polarised): from 2.4 min (bands at 36 k-points) to 7.7 min (bands at 320 k-points) on 16 vCPUs, summing to 1.9 h.", "BoltzTraP2, band interpolation and Boltzmann transport, 5 runs (24 atoms): from 4 s (28 bands, 36 irreducible k-points) to 24 s (30 bands, 1,557 irreducible k-points) on 4 vCPUs (AMD EPYC), summing to 47 s.", "BoltzTraP2, band interpolation and Boltzmann transport (24 atoms, 30 bands, 4,238 irreducible k-points): 85 s on 32 vCPUs (Intel Xeon).", "Together these used 31 vCPU-hours."]}}